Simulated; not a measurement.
{"material": "amorphous SiO₂/largely crystalline HfO₂ with an oxide layer of 75% Ce and 25% V", "family": "dipole layers between amorphous silica and largely crystalline hafnia", "design": {"dopant": "V", "codopant": "Ce", "share": 75}, "added_cations_1e14_per_cm2": {"Ce": 5.44, "V": 1.81}, "method": "Learned potentials made this structure. NEP89 quenched the two films, and PET-MAD relaxed them, and then, with every mass set to 25 u, melted the middle of the stack at 5000 K, held it at 3200 K for 4.5 ps, cooled it to 1400 K in 9 ps and then to 100 K, and relaxed it. r²SCAN at 500 eV (PAW, Γ point, dipole correction) then relaxed it for up to 12 steps, towards 0.12 eV/Å. Atoms tagged 0 stayed where the potentials put them, and those tagged 2 moved as one body. The undoped stacks' and crystalline oxides' values were calculated beforehand in the DFT code, with the same PAW files. A threshold shift is the vacuum step of a blank, which is the same stack with a layer of HfO₂, less this stack's.", "check_against_measurements": "This method missed its check: for six elements, differences between mean shifts were 0.32 V off, where 0.25 was allowed and predicting no change gives 0.44. That supports a large change's direction, and not its size. The other quantities are unchecked. No measured shift was compared for Ce. No measured shift was compared for V.", "limits": "There is no silicon channel, gate metal or fixed charge, and the layer was put at the interface by hand. The potentials have no explicit long-range electrostatics. PET-MAD's energies favour large dipoles more than r²SCAN's do, so it probably exaggerates differences between layers. The slab's free faces can set its gap. The melt's height is fixed by an assumed volume for each oxide, which the added thickness mostly repeats.", "note": "This is one small glass. Its step scatters from glass to glass by 0.6 to 1.2 V, depending on the layer, so only the mean of many is a prediction. A state's shares are as the DFT code divides it among the atoms, and another division would give other shares.", "zero_of_the_shifts": "The blank only adds HfO₂ to HfO₂, which should shift nothing, yet its vacuum step lies 0.26 ± 0.05 V from that of the stack with no layer, for an unknown cause. So the zero of these shifts is unsure by about that much, and those from the blank were mostly more negative than the measured ones.", "threshold_shift_of_all_cells_V": {"mean": -0.461, "standard_error": 0.061, "cells": 122, "mean_from_the_stack_with_no_layer": -0.198}, "r2SCAN": {"vacuum_step_hafnia_less_silica_eV": -0.783, "slab_gap_eV": 1.441, "highest_filled_state_shares": {"Si": 0.01, "O": 0.93, "Hf": 0.04, "Ce": 0.01, "V": 0.0}, "lowest_empty_state_shares": {"Si": 0.0, "O": 0.02, "Hf": 0.0, "Ce": 0.98, "V": 0.0}, "threshold_shift_V": -0.745, "largest_force_left_eV_per_angstrom": 0.772, "dopants": {"Ce": {"effective_coordination_number": 4.73, "oxygen_bond_angstrom": 2.195, "share_of_its_oxygens_on_Si": 0.4, "share_of_its_oxygens_on_Hf": 0.47}, "V": {"effective_coordination_number": 3.77, "oxygen_bond_angstrom": 1.717, "share_of_its_oxygens_on_Si": 0.25, "share_of_its_oxygens_on_Hf": 0.38}}, "Si_O_Si_bridges": 38, "oxygens_on_one_Si": 20, "O_O_bonds": 0}, "structure_from_the_learned_potentials": {"cell_angstrom": [10.5, 10.5, 30.0], "elements": "Si O O O O O O O O O Si O Si O O Si Si Si O O O O Si O O O O O Si O O Si O O O Si Si O O O O O O O O Si O Si O O Si Si Si O Si Si Si Si O O Si O O Si O O O Si O O Si O O O Hf Hf Hf O O Hf Hf O O O O Hf O O O Hf O O Hf O O O Hf O O Hf Hf Hf O Hf O O O O Hf O Hf O O O Hf Hf O O O O Hf O Hf O Hf O O O O Hf O O O O O O O Hf O O O O Hf Hf O O O O O Ce O O O V O Ce O Ce O Ce V O O Ce O O O O Ce", "tags": "1011111110001011000010010010010011111100010010001011111110001100110001112112111111112222111212121212212112212222211121222121221212221121112112221111111111111111111111111", "positions_angstrom": [[5.61, 5.331, 12.276], [1.604, 3.578, 8.817], [8.976, 1.361, 10.147], [10.203, 3.976, 10.836], [5.408, 3.756, 12.43], [7.986, 9.565, 9.846], [2.926, 9.914, 10.359], [4.596, 5.823, 11.084], [5.481, 9.174, 10.696], [5.848, 6.997, 9.18], [1.526, 3.075, 7.284], [8.261, 9.441, 5.552], [10.054, 0.771, 11.251], [1.726, 1.472, 7.218], [9.802, 6.682, 11.949], [0.796, 6.966, 11.216], [8.939, 3.014, 6.199], [4.393, 4.19, 7.226], [9.164, 0.213, 7.676], [5.529, 4.785, 6.167], [0.79, 0.46, 10.208], [5.599, 0.946, 6.381], [9.341, 0.075, 6.058], [3.986, 4.462, 15.614], [7.541, 5.536, 7.737], [2.897, 3.779, 6.62], [7.954, 2.174, 16.165], [0.413, 10.182, 5.796], [8.28, 0.438, 8.996], [2.493, 1.441, 16.125], [4.138, 5.215, 8.458], [7.196, 8.347, 6.185], [1.27, 5.852, 10.121], [7.591, 8.152, 12.0], [9.72, 10.049, 12.2], [5.097, 9.626, 19.926], [1.453, 9.579, 9.679], [7.094, 0.159, 12.153], [1.435, 9.415, 8.036], [3.192, 10.084, 6.148], [8.231, 4.339, 5.495], [8.423, 3.038, 12.69], [5.116, 2.912, 7.921], [6.744, 0.899, 8.711], [8.424, 6.743, 9.868], [7.1, 5.345, 6.177], [7.702, 2.66, 7.222], [7.386, 6.855, 8.681], [3.569, 7.705, 9.437], [7.171, 6.848, 5.497], [1.2, 4.242, 10.242], [4.45, 6.336, 9.572], [2.89, 0.296, 17.228], [1.291, 5.005, 16.141], [4.232, 9.19, 9.702], [8.252, 6.752, 11.469], [7.02, 9.434, 11.144], [1.708, 10.411, 6.78], [7.702, 8.119, 7.714], [9.097, 1.572, 5.407], [9.956, 3.421, 12.381], [0.906, 4.204, 18.907], [4.488, 10.1, 8.377], [6.295, 1.896, 7.519], [0.722, 8.327, 10.342], [0.244, 1.943, 12.189], [5.653, 8.899, 6.202], [4.717, 10.113, 6.768], [10.487, 3.394, 6.709], [2.321, 3.588, 11.23], [7.376, 3.344, 17.185], [5.295, 6.092, 13.674], [4.705, 6.025, 24.593], [1.174, 6.075, 20.926], [5.851, 0.842, 16.094], [6.144, 9.528, 23.066], [10.294, 9.816, 18.665], [4.597, 1.244, 11.774], [3.763, 9.943, 20.769], [7.698, 0.748, 20.425], [2.514, 7.817, 20.417], [9.767, 7.942, 19.132], [6.314, 2.464, 20.878], [6.559, 6.104, 20.927], [2.263, 6.027, 24.542], [0.893, 2.527, 23.061], [9.956, 9.527, 24.593], [5.029, 0.778, 22.775], [3.702, 6.032, 20.582], [7.652, 6.618, 16.7], [1.254, 9.435, 20.808], [10.278, 7.777, 22.778], [4.934, 2.54, 19.319], [5.03, 7.776, 22.78], [8.831, 9.618, 20.534], [10.279, 4.278, 22.777], [10.122, 2.581, 19.275], [2.263, 2.527, 24.534], [9.533, 6.203, 17.093], [8.809, 4.275, 24.17], [6.146, 2.527, 23.071], [7.627, 4.29, 20.469], [9.956, 6.026, 24.593], [8.068, 7.655, 20.383], [1.863, 7.116, 18.693], [5.029, 4.276, 22.779], [2.305, 0.774, 22.579], [6.078, 4.296, 19.156], [0.894, 6.028, 23.067], [2.263, 9.53, 24.54], [3.557, 4.274, 24.167], [7.514, 2.529, 24.549], [7.557, 4.272, 22.586], [5.368, 6.644, 16.625], [2.388, 4.36, 20.458], [0.115, 6.155, 18.746], [7.557, 0.782, 22.586], [1.071, 2.685, 20.957], [7.556, 7.776, 22.585], [4.704, 9.526, 24.59], [3.557, 0.775, 24.164], [7.834, 7.697, 15.124], [6.143, 6.025, 23.069], [7.132, 7.356, 18.592], [3.558, 7.775, 24.168], [7.514, 9.53, 24.54], [0.73, 0.952, 19.335], [2.307, 4.278, 22.58], [5.817, 0.45, 19.236], [8.808, 7.776, 24.169], [9.957, 2.525, 24.59], [10.278, 0.776, 22.775], [6.365, 9.282, 20.906], [9.97, 1.082, 14.686], [4.704, 2.524, 24.593], [3.576, 2.573, 20.794], [4.467, 8.298, 19.219], [2.327, 0.896, 20.51], [7.514, 6.028, 24.542], [8.819, 0.921, 18.743], [8.822, 2.542, 20.795], [2.306, 7.776, 22.584], [0.894, 9.527, 23.065], [8.809, 0.776, 24.169], [7.189, 5.626, 11.901], [9.024, 5.743, 20.159], [1.71, 9.805, 17.705], [5.127, 1.786, 14.61], [5.967, 2.462, 17.443], [2.824, 1.736, 12.011], [0.034, 8.129, 14.556], [0.192, 4.344, 13.464], [3.3, 1.258, 18.585], [9.522, 1.245, 16.227], [1.77, 6.929, 12.472], [0.888, 6.278, 14.357], [3.054, 6.895, 15.064], [5.045, 6.17, 18.906], [7.167, 4.696, 16.379], [2.26, 3.453, 16.828], [4.444, 6.029, 15.244], [9.545, 10.055, 16.73], [8.385, 3.585, 18.462], [8.857, 9.308, 14.165], [7.189, 10.493, 14.949], [0.059, 2.298, 17.103], [4.336, 10.221, 16.722], [3.58, 4.107, 18.699], [6.544, 2.028, 13.02]]}, "structure_after_r2SCAN": {"cell_angstrom": [10.5, 10.5, 30.0], "elements": "Si O O O O O O O O O Si O Si O O Si Si Si O O O O Si O O O O O Si O O Si O O O Si Si O O O O O O O O Si O Si O O Si Si Si O Si Si Si Si O O Si O O Si O O O Si O O Si O O O Hf Hf Hf O O Hf Hf O O O O Hf O O O Hf O O Hf O O O Hf O O Hf Hf Hf O Hf O O O O Hf O Hf O O O Hf Hf O O O O Hf O Hf O Hf O O O O Hf O O O O O O O Hf O O O O Hf Hf O O O O O Ce O O O V O Ce O Ce O Ce V O O Ce O O O O Ce", "tags": "1011111110001011000010010010010011111100010010001011111110001100110001112112111111112222111212121212212112212222211121222121221212221121112112221111111111111111111111111", "positions_angstrom": [[5.513, 5.403, 12.322], [1.604, 3.578, 8.817], [8.936, 1.391, 10.152], [10.306, 4.001, 10.919], [5.372, 3.863, 12.718], [7.942, 9.59, 9.864], [2.877, 9.889, 10.365], [4.586, 5.726, 11.032], [5.426, 9.232, 10.714], [5.848, 6.997, 9.18], [1.526, 3.075, 7.284], [8.261, 9.441, 5.552], [10.053, 0.779, 11.218], [1.726, 1.472, 7.218], [9.749, 6.66, 11.935], [0.737, 6.95, 11.128], [8.939, 3.014, 6.199], [4.393, 4.19, 7.226], [9.164, 0.213, 7.676], [5.529, 4.785, 6.167], [0.695, 0.432, 10.117], [5.599, 0.946, 6.381], [9.341, 0.075, 6.058], [3.028, 4.777, 14.951], [7.541, 5.536, 7.737], [2.897, 3.779, 6.62], [7.176, 2.567, 15.664], [0.413, 10.182, 5.796], [8.28, 0.438, 8.996], [1.65, 1.633, 15.703], [4.138, 5.215, 8.458], [7.196, 8.347, 6.185], [1.272, 5.848, 10.063], [7.54, 8.186, 11.944], [9.644, 10.067, 12.152], [4.358, 9.973, 19.421], [1.412, 9.58, 9.666], [7.024, 0.139, 12.286], [1.435, 9.415, 8.036], [3.192, 10.084, 6.148], [8.231, 4.339, 5.495], [8.429, 3.178, 12.57], [5.116, 2.912, 7.921], [6.744, 0.899, 8.711], [8.385, 6.7, 9.895], [7.1, 5.345, 6.177], [7.702, 2.66, 7.222], [7.386, 6.855, 8.681], [3.569, 7.693, 9.437], [7.171, 6.848, 5.497], [1.269, 4.235, 10.252], [4.452, 6.329, 9.559], [2.121, 0.535, 16.847], [0.577, 5.555, 16.24], [4.189, 9.198, 9.699], [8.181, 6.764, 11.488], [6.96, 9.503, 11.149], [1.708, 10.411, 6.78], [7.702, 8.119, 7.714], [9.097, 1.572, 5.407], [10.025, 3.382, 12.421], [0.15, 4.416, 18.48], [4.488, 10.1, 8.377], [6.295, 1.896, 7.519], [0.647, 8.316, 10.287], [0.267, 1.905, 12.193], [5.653, 8.899, 6.202], [4.717, 10.113, 6.768], [10.487, 3.394, 6.709], [2.4, 3.659, 11.27], [6.56, 3.671, 16.709], [4.962, 6.364, 13.51], [3.963, 6.338, 24.111], [0.434, 6.395, 20.426], [5.167, 0.963, 15.942], [5.401, 9.842, 22.584], [9.591, 10.056, 18.367], [4.848, 1.632, 11.455], [3.055, 10.411, 20.231], [6.922, 1.018, 19.919], [1.749, 8.103, 19.943], [9.235, 8.122, 18.76], [5.549, 2.697, 20.361], [5.867, 6.407, 20.442], [1.521, 6.34, 24.06], [0.151, 2.841, 22.579], [9.213, 9.84, 24.11], [4.287, 1.091, 22.293], [2.966, 6.318, 20.224], [6.903, 6.904, 16.319], [0.497, 9.761, 20.306], [9.536, 8.091, 22.296], [4.15, 2.876, 18.846], [4.288, 8.089, 22.297], [8.11, 9.879, 19.998], [9.537, 4.591, 22.295], [9.315, 2.883, 18.813], [1.521, 2.841, 24.052], [8.746, 6.461, 16.645], [8.067, 4.589, 23.688], [5.404, 2.84, 22.589], [6.87, 4.568, 19.994], [9.213, 6.34, 24.11], [7.452, 7.841, 19.903], [1.338, 7.281, 18.223], [4.287, 4.589, 22.296], [1.562, 1.088, 22.097], [5.304, 4.593, 18.698], [0.152, 6.341, 22.584], [1.521, 9.844, 24.057], [2.815, 4.588, 23.685], [6.772, 2.843, 24.066], [6.815, 4.586, 22.104], [4.65, 6.851, 16.337], [1.632, 4.661, 20.0], [-0.453, 6.367, 18.104], [6.814, 1.096, 22.104], [0.305, 2.984, 20.499], [6.814, 8.09, 22.103], [3.962, 9.839, 24.108], [2.815, 1.088, 23.682], [7.219, 7.968, 14.759], [5.401, 6.339, 22.586], [6.464, 7.722, 18.173], [2.816, 8.089, 23.686], [6.772, 9.844, 24.057], [-0.048, 1.296, 18.83], [1.565, 4.592, 22.098], [5.085, 0.705, 18.559], [8.066, 8.09, 23.687], [9.215, 2.839, 24.108], [9.536, 1.09, 22.292], [5.616, 9.753, 20.439], [9.011, 1.315, 14.309], [3.962, 2.838, 24.111], [2.817, 2.907, 20.327], [3.728, 8.59, 18.851], [1.549, 1.242, 20.031], [6.772, 6.341, 24.059], [8.012, 1.193, 18.199], [8.047, 2.788, 20.329], [1.564, 8.09, 22.102], [0.152, 9.84, 22.583], [8.067, 1.09, 23.687], [7.102, 5.698, 12.008], [8.315, 5.928, 19.63], [1.072, 10.003, 17.473], [4.61, 1.686, 14.212], [5.136, 2.808, 16.942], [3.206, 1.994, 12.27], [-0.384, 8.232, 14.507], [0.222, 4.211, 13.62], [2.513, 1.648, 18.074], [8.655, 1.427, 15.905], [1.677, 6.95, 12.409], [0.532, 6.475, 14.207], [2.621, 7.362, 14.746], [4.262, 6.477, 18.55], [6.368, 5.021, 15.909], [1.432, 3.706, 16.338], [3.841, 6.293, 14.886], [9.056, 10.274, 16.374], [7.56, 3.836, 17.993], [8.462, 9.437, 13.964], [6.773, 10.689, 15.18], [-0.795, 2.587, 16.628], [3.53, 10.411, 16.327], [2.803, 4.42, 18.219], [6.638, 2.154, 13.124]]}, "run_times": ["melt and quench of 2 cells with the learned potential PET-MAD, 64 runs (169 atoms): 2,076 to 7,426 s each on 4 vCPUs (AMD EPYC, Intel Xeon).", "r²SCAN relaxation, 126 runs (169 atoms): 527 to 4,284 s each on 16 vCPUs (AMD EPYC, Intel Xeon).", "HSE06 single point, 4 runs (169 atoms): 1,064 to 1,341 s each on 16 vCPUs (AMD EPYC, Intel Xeon).", "r²SCAN relaxation, with no result as it passed its time limit: 21,604 s on 16 vCPUs (Intel Xeon)."]}